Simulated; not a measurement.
{"formula": "BaLa(BO3)2", "space_group": "R-3", "property": "optical response and colour of a metal", "method": {"name": "r²SCAN", "program": "dft", "known_error": "In our tests on 21 metals, its reflectance near 633 nm missed the measured one by 4 percentage points in the median, but by 19 to 28 in copper, TiN and AuAl₂, and in an earlier test by 38 in VN."}, "notes": ["The spectrum is that of independent particles, without local fields or spin–orbit coupling. The free electrons' damping isn't calculated, but taken as 0.1 eV. The transitions between bands are smeared by 0.1 eV, and their lifetimes, which would smooth peaks and dips, are left out.", "A reflectance is a flat surface's at normal incidence, and the colour is that of its mirror reflection in daylight. They and ε are means over polarisations. The film is free-standing and has that mean ε, and the sunlight is AM1.5G. The sphere is far smaller than the wavelength, and a value for a range is a mean over photon energy. The dip is the lowest clear local minimum from 390 to 750 nm, and its place is only rough.", "These are the figures of the magnetic order that is given, and can change much with that order. The plasma energy and colour can be far off if the moments are false. r²SCAN misplaces the f levels of La, so the transitions from or to them are unreliable.", "The lowest plasmon is taken as the first energy at which ε₁ rises through zero with an ε₂ under 2, or under 5 if that zero is sharp. The strongest peak of energy loss can lie far higher.", "The remaining notes are on the crystal's structure and ground state.", "r²SCAN can give a metal moments that are too large, or that the real one lacks, and can choose the wrong order."], "caution": "The crystal's structure or ground state is in some doubt; see the notes after the results.", "structure": {"cell": {"a": 5.339, "c": 19.024}, "sites": [["Ba", "3a", 0, 0, 0], ["La", "3b", 0, 0, 0.5], ["B", "6c", 0, 0, 0.2446], ["O", "18f", 0.0327, 0.2712, 0.2449]], "relaxed_in": "r²SCAN", "starting_structure": "a calculated one from the Alexandria database"}, "values": {"unscreened_plasma_energy_of_free_electrons_eV": 0.9, "least_unscreened_plasma_energy_over_polarisations_eV": 0.65, "polarisation_of_plasmon_and_onset": "across c", "lowest_plasmon_eV": 0.58, "interband_onset_eV": null, "width_of_clear_window_above_plasmon_eV": 0.33, "reflectance_percent": {"450 nm": 5, "550 nm": 3, "633 nm": 4, "650 nm": 6}, "permittivity_at_633_nm": {"ε1": 1.2, "ε2": 0.65}, "dip_in_reflectance": {"wavelength_nm": 590, "reflectance_percent": 2}, "interband_ε2": {"0.5 eV": 0.03, "0.75 eV": 0.07, "1 eV": 1.9, "1.25 eV": 3.9, "1.5 eV": 2.8, "2 eV": 0.47, "3 eV": 0.0, "5 eV": 0.04}, "colour_CIELAB": {"L*": 19, "a*": 6, "b*": -12, "C*": 14}, "sunlight_absorbed_by_an_opaque_piece_percent": 89, "daylight_through_a_10_nm_film_percent": 98, "width_of_hyperbolic_range_eV": 0.02, "absorption_of_a_small_sphere_in_water_um2_per_um3": {"400 to 700 nm": 2.0, "700 to 1350 nm": 9.7}, "mean_interband_ε2_from_800_to_2500_nm": 1.9}, "ground_state": {"method": "r²SCAN", "program": "dft", "energy_above_hull_meV_per_atom": 126, "magnetic_order": "ferromagnetic", "kind_of_order_is_decided_in_this_method": false}, "notes_on_the_results": {"notes": ["The free electrons' plasma energy is 0.90 eV (1.0 across c and 0.6 along c). The plasmon is given for light polarised across c, where the crystal conducts best. With the transitions between bands, the lowest plasmon lies at 0.58 eV, where that polarisation's ε₁ rises through zero and ε₂, with the free electrons' part, is 0.50. By axis, the lowest plasmons are: 0.58 eV across c and 0.50 eV along c.", "Up to 8 eV, the mean ε₂ of the transitions between bands has local peaks of 3.9 at 1.3 eV and 0.60 at 4.5 eV. For light polarised across c, the ε₂ of the transitions between bands is already over 1 at 0.3 eV, the lowest energy that is looked at, so no onset is given. But it falls under 1 higher up. Counting only energies below 5 eV, it stays there longest from 1.94 eV, and that stretch ends at 6.63 eV. It stays under 1 from the plasmon up to 0.91 eV, which is a clear window of 0.33 eV.", "Between 0.5 and 5 eV, a small sphere of it in water absorbs with its most prominent peak at 1.56 eV, where its cross-section for each volume is 19 μm² per μm³ and ε is −0.38 + 2.9i for the polarisation that absorbs most. The sphere's plasmon needs ε₁ near −3.5 and a small ε₂.", "From 1.49 eV to 1.63 eV, ε₁ is negative for one polarisation and positive for another, and that is the widest of several such stretches. But to count as hyperbolic it has to be larger in size than ε₂ in both, and no such range is 0.05 eV wide. Within that stretch it comes nearest at 1.56 eV, where ε is −0.38 + 2.9i across c and 1.9 + 0.51i along c.", "The remaining notes are on the crystal's structure and ground state.", "The magnetic order is undecided, since a rougher run with opposed spins, which are slight within the atomic spheres, ended near or below parallel spins and wasn't followed up.", "The crystal's carriers and moments are those of holes in its anions' p bands. A functional without exact exchange spreads such holes too far, and so can a hybrid on the same symmetric structure. A real crystal would probably trap them, on single anions or in bonds between two, and not be a magnetic metal."]}, "run_times": {"this_property": ["r²SCAN single point with independent-particle optics (10 atoms, 675 k-points, 97 bands, k·p interpolation between the k-points, spin-polarised): 40 s on 16 vCPUs (AMD EPYC)."]}}